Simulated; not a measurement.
{"formula": "Cs4Au3As", "space_group": "Pmm2", "property": "plasma frequency and Fermi velocity", "method": {"name": "r²SCAN", "program": "The DFT code and BoltzTraP2 26.3.1", "known_error": "In our tests on 28 metals, its plasma frequencies missed the measured ones by 13% in the median and were mostly too high, most of all in the magnets Fe and FeSn, at 1.7 and 2.6 times the measured."}, "notes": ["BoltzTraP2 interpolated the bands from 294 irreducible k-points. The sums over the Fermi surface are at 300 K, without spin–orbit coupling. The plasma frequency is Drude's, unscreened. All electrons are taken to have one mean free path λ, which isn't calculated. Correlations that make electrons heavier are left out."], "caution": "Some of these results are doubtful; see the notes after them.", "values": {"plasma_frequency_eV": 0.36, "rms_fermi_velocity_1e5_m_per_s": 1.51, "resistivity_times_mean_free_path_1e-16_ohm_m2": 672, "lowest_plasma_frequency_eV": 0.2, "highest_plasma_frequency_eV": 0.48, "resistivity_times_mean_free_path_along_best_axis_1e-16_ohm_m2": 349, "resistivity_times_mean_free_path_along_worst_axis_1e-16_ohm_m2": null}, "structure": {"cell": {"a": 4.736, "b": 5.429, "c": 12.596}, "sites": [["Cs", "1a", 0, 0, 0], ["Cs", "1b", 0, 0.5, 0.497], ["Cs", "1c", 0.5, 0, 0.7079], ["Cs", "1d", 0.5, 0.5, 0.2055], ["Au", "1a", 0, 0, 0.2916], ["Au", "1b", 0, 0.5, 0.8242], ["Au", "1c", 0.5, 0, 0.4162], ["As", "1d", 0.5, 0.5, 0.8894]], "relaxed_in": "r²SCAN", "starting_structure": "a calculated one from the Alexandria database"}, "ground_state": {"method": "r²SCAN", "program": "dft", "energy_above_hull_meV_per_atom": 58, "magnetic_order": "none"}, "notes_on_the_results": {"notes": ["The plasma frequency is 0.48 eV along a, 0.34 along b and 0.20 along c, with a root mean square of 0.36. On their own k-mesh, these sums have 0.088 states per eV and atom at the Fermi level.", "The resistivity times λ is 349 × 10⁻¹⁶ Ω m² along a, 921 along b and 2000 along c, with a harmonic mean of 672. A product of over 999 isn't given as a value, since it is only rough, and the k-mesh's noise can make it far too low.", "A plasma frequency under 0.2 eV may be mostly the k-mesh's noise.", "In this method it has few carriers, whose number rests on a slight overlap of the bands, so these figures are only rough.", "The remaining notes are on the crystal's structure and ground state.", "The ground state's bands, in r²SCAN, touch or overlap only slightly, and that functional can close a real gap.", "Spin–orbit coupling takes the ground state's density of states at the Fermi level from 0.11 to 0.19 per eV per atom."]}, "run_times": {"this_property": ["r²SCAN single point with band energies (8 atoms, 168 k-points, bands at 54 k-points): 21 s on 4 vCPUs (AMD EPYC).", "r²SCAN single point with band energies, 4 runs (8 atoms, 168 k-points): from 14 s (bands at 320 k-points) to 36 s (bands at 294 k-points) on 16 vCPUs, summing to 82 s.", "BoltzTraP2, band interpolation and Boltzmann transport, 3 runs (8 atoms, 2 bands): from 1 s (54 irreducible k-points) to 3 s (294 irreducible k-points) on 4 vCPUs (AMD EPYC), summing to 5 s.", "Together these used 24 vCPU-minutes."]}}